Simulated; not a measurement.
{"formula": "CaAgSi", "space_group": "Imm2", "property": "orbital make-up of the electronic states", "method": {"name": "r²SCAN, with Löwdin's projections of the states", "program": "our DFT code", "known_error": "In our tests on 61 crystals, our DFT code and VASP agreed within 0.05 eV on a centre and 1 point on a share nine times in ten, but another choice of orbitals often changes a share by 10 to 60% of itself, and typically moves a centre by 0.1 eV, or by 0.3 for an early metal's d and 0.7 for a metal's p."}, "notes": ["Our DFT code projects the states on free atoms' orbitals, made orthogonal by Löwdin's method, and our own script averages over energy, so counts and shares are approximate.", "A shell's centre is the mean energy of the middle 80% of its filled states, over all its element's atoms, and its marks are the means around their 10% and 90% points. Its count includes its share of the bonds, so a formally empty shell has one too.", "Energies are from the Fermi level, and states are counted down to −12 eV, or −17 for Si 3p. A shell may have gaps between its marks, so its centre is a mean and needn't be a level. Weight in a distant band can pull a mark far out, and the centre too.", "Densities of states are of both spins, and are converged to about 5%, except beside narrow peaks and in dips. Those at the Fermi level are averaged over about 0.1 eV, so beside a steep edge they take in its tail.", "The rest of the states lies in shells that aren't named, such as most elements' outer s, or in no orbital, as between the atoms. Most metals' empty p shells aren't projected on, so their neighbours' counts and shares take in part of that weight.", "The empty d shell of Ca is projected on for the shares, and not for the counts.", "The d shell of Ca is wide enough to take in part of the neighbours' states, so its weight at the Fermi level can be too high."], "caution": "The crystal's structure or ground state is in some doubt; see the notes after the results.", "values": {"filled_shells": {"Ag 4d": {"electrons_per_atom": 9.8, "centre_eV": -5.73, "lower_mark_eV": -6.2, "upper_mark_eV": -4.8}, "Si 3p": {"electrons_per_atom": 3.7, "centre_eV": -2.99, "lower_mark_eV": -6.3, "upper_mark_eV": -1.1}}, "states_at_the_fermi_level_per_eV_per_atom": 0.26, "mean_states_per_eV_per_atom_in_ranges_from_the_fermi_level": {"−1.5 to 0 eV": 0.24, "−0.3 to 0 eV": 0.21, "0 to 0.3 eV": 0.35, "0 to 1.5 eV": 0.47}, "shares_at_the_fermi_level_percent": {"Ca 3d": 39, "Si 3p": 19, "Ag 4d": 3, "the rest": 39}, "states_at_the_fermi_level_per_eV_per_atom_of_its_element": {"Ca 3d": 0.3, "Ag 4d": 0.026, "Si 3p": 0.15}}, "structure": {"cell": {"a": 4.536, "b": 6.973, "c": 7.788}, "sites": [["Ca", "2a", 0, 0, 0], ["Ca", "2b", 0, 0.5, 0.0693], ["Ag", "4d", 0, 0.2204, 0.3716], ["Si", "4d", 0, 0.3179, 0.7036]], "relaxed_in": "r²SCAN", "starting_structure": "a calculated one from the Open Quantum Materials Database"}, "ground_state": {"method": "r²SCAN", "program": "our DFT code", "energy_above_hull_meV_per_atom": 1, "magnetic_order": "none"}, "notes_on_the_results": {"notes": ["Within 1.5 eV of the Fermi level the density of states, per eV and atom and averaged over about 0.1 eV, is highest (0.81) at +1.30 eV. Within 1.5 eV of the Fermi level it is lowest (0.14) at −0.40 eV.", "The remaining notes are on the crystal's structure and ground state.", "Only estimates put some other structures of this formula higher, so one may still be lower. They rest partly on a stored DFT result in VASP's r²SCAN, shifted by a fit to the scale of our DFT code's r²SCAN, and partly on a structure that a learned potential relaxed, and DFT didn't."]}, "run_times": {"this_property": ["Our DFT code, r²SCAN single point with density of states, 2 runs (6 atoms, 9×9×9 k-mesh, 17×17×17 k-mesh for the density of states): 32 to 36 s each on 16 vCPUs (AMD EPYC).", "Of these, the runs added for the analysis of the shells (methods run: r²SCAN) used 8.5 vCPU-minutes.", "Of these, the runs added for the analysis of the Fermi level (methods run: r²SCAN) used 9.6 vCPU-minutes.", "A calculation may also rest on runs that weren't added for it."]}}